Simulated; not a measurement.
{"material": "Ni₅Ga₃ on GaN(10-10)", "family": "contacts to nitride semiconductors", "design": {"semiconductor": "GaN", "face": "(10-10)", "contact": "Ni5Ga3"}, "name": "Ni₅Ga₃ on GaN(10-10)", "semiconductor": "GaN", "semiconductor_face": "(10-10)", "contact": "Ni5Ga3", "contact_structure": "relaxed from COD 1523251", "contact_space_group": "Cmmm", "spin": "none, so any magnetic order is left out", "terminating_element": null, "segregated_element": null, "method": "Periodic cells of alternating semiconductor and contact, each with two interfaces and its own orientation of the contact, which takes the strain. The learned potential PET-MAD chose each cell's endings and arrangement. Our DFT code then relaxed all but the semiconductor's middle in r²SCAN (PAW, 480 eV). A barrier joins r²SCAN's Fermi level to the bulk's HSE06 band edges through the electrostatic potential in that middle, with spin–orbit coupling in the valence edge. It and the interface energy are means of the cell's two interfaces. The interface energy is against the bulk semiconductor and the strained contact, whose strain energy is the learned potential's, at the chemical potentials given, which are in the middle of any range that is left free, and against the pure element for any added atoms. That with no reservoir has each cell at the potentials that favour it least, of those that the two crystals allow. A relaxation has settled once its forces are under 0.12 eV/Å and the next step promises under 0.03 eV, or once they are under 0.35 eV/Å and two steps have gained under 0.03 eV.", "check_against_measurements": {"summary": "This method failed its comparison with measurements on such contacts. Against published electron barriers of 13 contacts on GaN and AlN, it was 1.16 eV off (root mean square), though studies of n-type and p-type layers differ by more than that among themselves. Within one study, the difference between two contacts was 1.00 eV off, which is worse than the 0.42 eV of predicting none. AlGaN₂, BN, most compounds and interface energies are unchecked. That comparison came before the search was made to favour stoichiometric faces, and a rerun of most of its cases was still worse than predicting none. The calculated gaps of GaN and AlN are 3.15 and 5.61 eV, against a measured 3.43 (Liu et al., MRS Proceedings) and 6.02 (Physical Review B 82, 075208, 2010). So these values are this method's, and aren't known to be a real contact's.", "properties": {}}, "notes": ["with one cell, the barrier is that of the arrangement found, and another search could give a different one", "every interface is clean and at 0 K; the search lets the outer 3 to 4 Å of each crystal mix, which for a reactive metal can take up most or all of the contact, as that may be only 11 Å thick", "the search is short and can miss the lowest arrangement, and the barriers have no image lowering or band bending", "the k-mesh is shifted to leave out the zone's centre, so states at a band's very edge aren't sampled; a negative barrier means that the Fermi level lies in the band, and its size is rough", "VASP supplied the band edges' small steps from the k-mesh to the true extrema, and the spin–orbit shift", "in choosing the cells, any more or less N than a stoichiometric face has was priced at whichever end of the semiconductor's range of chemical potentials favours it least"], "electron_barrier_eV": 1.32, "hole_barrier_eV": 1.83, "hse06_band_gap_eV": 3.15, "interface_energy_J_per_m2": 1.46, "interface_energy_with_no_reservoir_J_per_m2": 1.74, "values_are": "means over the cells", "cells_without_a_result": 0, "barrier_standard_error_eV": 0.27, "barrier_standard_error_is": "from the 0.27 eV by which such a contact's cells usually scatter", "chemical_potentials_against_the_elements_eV": {"Ga": -0.48, "N": -0.83, "Ni": -0.29}, "cells": [{"contact_face": "(021)", "contact_strains_percent": [-1.0, -4.6], "area_angstrom2": 33.1, "formula": "Ga47N32Ni21", "electron_barrier_eV": 1.32, "hole_barrier_eV": 1.83, "interface_energy_J_per_m2": 1.46, "k_mesh": [6, 6, 1], "largest_force_eV_per_angstrom": 0.081, "relaxation_settled": true, "thickest_mixed_layer_angstrom": 0.0, "contact_atoms": 36, "contact_atoms_over_3.6_angstrom_from_the_semiconductors": 28, "structure_from_the_learned_potential": {"lattice_angstrom": [[3.188, 5.194, 0.0], [-3.188, 5.194, 0.0], [0.007, -2.573, 35.518]], "species": ["Ga", "Ni", "Ga", "Ga", "Ni", "Ni", "Ni", "Ni", "Ni", "Ga", "Ga", "Ga", "Ga", "N", "N", "Ga", "Ga", "Ga", "N", "N", "N", "N", "Ga", "Ga", "N", "N", "Ga", "Ga", "Ga", "N", "Ga", "N", "Ga", "N", "Ga", "N", "Ga", "N", "Ga", "N", "Ga", "N", "Ga", "N", "Ga", "N", "Ga", "N", "Ga", "N", "Ga", "N", "Ga", "N", "Ga", "N", "Ga", "N", "Ga", "N", "Ga", "Ga", "N", "N", "Ga", "Ga", "N", "N", "N", "N", "Ga", "Ga", "Ga", "N", "Ga", "N", "Ga", "Ga", "Ga", "Ni", "Ni", "Ni", "Ni", "Ni", "Ga", "Ni", "Ga", "Ga", "Ni", "Ni", "Ni", "Ni", "Ga", "Ni", "Ga", "Ga", "Ni", "Ni", "Ni", "Ni"], "cartesian_positions_angstrom": [[-1.604, 5.546, -15.155], [-1.604, 3.073, -15.054], [1.584, 3.091, -15.026], [1.586, 5.81, -14.93], [-0.129, 7.042, -13.642], [0.108, 1.85, -13.639], [-0.082, 4.333, -13.639], [0.06, 9.526, -13.639], [1.582, 5.674, -12.49], [-1.605, 5.708, -12.349], [-1.601, 2.844, -12.101], [1.588, 3.256, -12.093], [1.593, 5.239, -10.128], [-1.595, 3.217, -10.134], [1.593, 3.25, -10.123], [-1.594, 5.166, -10.024], [0.005, 2.588, -9.224], [-0.007, 7.783, -9.224], [0.009, 5.835, -9.161], [-0.011, 0.64, -9.162], [0.0, 3.231, -7.376], [-0.002, 8.425, -7.376], [0.007, 5.186, -7.325], [-0.008, 10.38, -7.325], [-1.595, 5.829, -6.431], [1.593, 5.834, -6.421], [1.594, 7.79, -6.445], [-1.594, 7.785, -6.444], [1.594, 5.192, -4.584], [1.594, 3.236, -4.606], [-1.594, 5.193, -4.588], [-1.595, 3.238, -4.606], [0.0, 2.599, -3.682], [0.0, 0.642, -3.682], [0.0, 7.792, -3.682], [0.0, 5.836, -3.682], [0.0, 0.002, -1.841], [0.0, 8.433, -1.841], [0.0, 5.196, -1.841], [0.0, 3.239, -1.841], [1.594, 2.599, -0.92], [-1.594, 5.836, -0.92], [-1.594, 2.599, -0.92], [1.594, 5.836, -0.92], [-1.594, 5.196, 0.92], [-1.594, 3.239, 0.92], [1.594, 5.196, 0.92], [1.594, 3.239, 0.92], [0.0, 7.792, 1.841], [0.0, 5.836, 1.841], [0.0, 2.599, 1.841], [0.0, 0.642, 1.841], [0.0, 5.196, 3.682], [0.0, 3.239, 3.682], [0.0, 0.002, 3.682], [0.0, 8.433, 3.682], [-1.594, 2.598, 4.589], [1.594, 5.836, 4.607], [1.595, 2.598, 4.584], [-1.595, 5.835, 4.605], [-1.594, 5.194, 6.443], [1.595, 5.2, 6.448], [1.595, 3.245, 6.419], [-1.594, 3.238, 6.432], [-0.008, 7.793, 7.325], [0.01, 2.599, 7.325], [0.004, 0.643, 7.376], [-0.004, 5.837, 7.376], [0.017, 3.25, 9.161], [-0.015, 8.445, 9.162], [0.015, 10.393, 9.224], [-0.014, 5.199, 9.224], [1.596, 7.793, 10.019], [1.594, 5.839, 10.114], [-1.593, 7.83, 10.132], [-1.594, 5.848, 10.154], [1.592, 5.406, 12.029], [-1.596, 5.84, 12.167], [-1.596, 3.141, 12.348], [1.588, 3.039, 12.49], [0.033, 9.633, 13.634], [-0.04, 4.44, 13.637], [0.15, 6.932, 13.644], [-0.156, 1.738, 13.647], [1.592, 2.947, 14.927], [-1.597, 5.697, 15.039], [1.591, 5.685, 15.037], [-1.597, 3.226, 15.152], [-0.016, 1.791, 16.408], [-0.158, 9.584, 16.398], [0.008, 6.985, 16.408], [0.151, 4.39, 16.399], [-1.597, 5.553, 17.592], [-1.597, 3.095, 17.757], [1.592, 3.1, 17.759], [1.592, 5.832, 17.921], [0.016, 9.596, 19.113], [-0.161, 6.995, 19.111], [-0.023, 4.402, 19.114], [0.154, 1.803, 19.111]]}, "structure_relaxed_in_r2scan": {"lattice_angstrom": [[3.188, 5.194, 0.0], [-3.188, 5.194, 0.0], [0.005, -2.572, 35.511]], "species": ["Ga", "Ni", "Ga", "Ga", "Ni", "Ni", "Ni", "Ni", "Ni", "Ga", "Ga", "Ga", "Ga", "N", "N", "Ga", "Ga", "Ga", "N", "N", "N", "N", "Ga", "Ga", "N", "N", "Ga", "Ga", "Ga", "N", "Ga", "N", "Ga", "N", "Ga", "N", "Ga", "N", "Ga", "N", "Ga", "N", "Ga", "N", "Ga", "N", "Ga", "N", "Ga", "N", "Ga", "N", "Ga", "N", "Ga", "N", "Ga", "N", "Ga", "N", "Ga", "Ga", "N", "N", "Ga", "Ga", "N", "N", "N", "N", "Ga", "Ga", "Ga", "N", "Ga", "N", "Ga", "Ga", "Ga", "Ni", "Ni", "Ni", "Ni", "Ni", "Ga", "Ni", "Ga", "Ga", "Ni", "Ni", "Ni", "Ni", "Ga", "Ni", "Ga", "Ga", "Ni", "Ni", "Ni", "Ni"], "cartesian_positions_angstrom": [[-1.602, 5.534, -15.154], [-1.602, 3.078, -15.036], [1.587, 3.091, -15.006], [1.587, 5.813, -14.927], [-0.111, 7.042, -13.636], [0.096, 1.848, -13.635], [-0.071, 4.337, -13.631], [0.056, 9.532, -13.63], [1.586, 5.675, -12.479], [-1.601, 5.711, -12.336], [-1.6, 2.852, -12.096], [1.588, 3.252, -12.098], [1.592, 5.249, -10.118], [-1.597, 3.228, -10.134], [1.592, 3.262, -10.13], [-1.596, 5.192, -10.037], [0.0, 2.597, -9.232], [-0.005, 7.791, -9.232], [0.009, 5.846, -9.154], [-0.013, 0.652, -9.153], [-0.0, 3.235, -7.372], [-0.002, 8.429, -7.372], [0.008, 5.188, -7.332], [-0.01, 10.382, -7.332], [-1.595, 5.833, -6.431], [1.593, 5.838, -6.417], [1.593, 7.792, -6.45], [-1.595, 7.788, -6.45], [1.594, 5.192, -4.59], [1.594, 3.235, -4.603], [-1.594, 5.193, -4.596], [-1.594, 3.238, -4.602], [0.0, 2.599, -3.682], [0.0, 0.642, -3.682], [0.0, 7.792, -3.682], [0.0, 5.836, -3.682], [0.0, 0.002, -1.841], [0.0, 8.433, -1.841], [0.0, 5.196, -1.841], [0.0, 3.239, -1.841], [1.594, 2.599, -0.92], [-1.594, 5.836, -0.92], [-1.594, 2.599, -0.92], [1.594, 5.836, -0.92], [-1.594, 5.196, 0.92], [-1.594, 3.239, 0.92], [1.594, 5.196, 0.92], [1.594, 3.239, 0.92], [0.0, 7.792, 1.841], [0.0, 5.836, 1.841], [0.0, 2.599, 1.841], [0.0, 0.642, 1.841], [0.0, 5.196, 3.682], [0.0, 3.239, 3.682], [0.0, 0.002, 3.682], [0.0, 8.433, 3.682], [-1.594, 2.596, 4.597], [1.594, 5.835, 4.604], [1.594, 2.595, 4.59], [-1.594, 5.833, 4.602], [-1.594, 5.192, 6.45], [1.594, 5.197, 6.452], [1.594, 3.243, 6.416], [-1.594, 3.236, 6.433], [-0.01, 7.787, 7.334], [0.01, 2.593, 7.334], [0.003, 0.641, 7.373], [-0.003, 5.835, 7.373], [0.018, 3.25, 9.156], [-0.018, 8.444, 9.156], [0.009, 10.39, 9.233], [-0.01, 5.196, 9.233], [1.594, 7.812, 10.034], [1.594, 5.841, 10.118], [-1.594, 7.822, 10.125], [-1.595, 5.847, 10.154], [1.593, 5.422, 12.036], [-1.596, 5.841, 12.167], [-1.595, 3.136, 12.336], [1.591, 3.045, 12.483], [0.028, 9.63, 13.626], [-0.033, 4.437, 13.627], [0.133, 6.935, 13.645], [-0.137, 1.74, 13.646], [1.592, 2.942, 14.926], [-1.597, 5.689, 15.025], [1.592, 5.682, 15.013], [-1.597, 3.238, 15.147], [-0.023, 1.788, 16.388], [-0.167, 9.585, 16.389], [0.018, 6.982, 16.388], [0.162, 4.391, 16.39], [-1.597, 5.543, 17.578], [-1.597, 3.098, 17.755], [1.592, 3.099, 17.756], [1.592, 5.843, 17.931], [0.02, 9.6, 19.129], [-0.169, 6.996, 19.115], [-0.026, 4.406, 19.129], [0.164, 1.802, 19.115]]}}], "notes_on_the_results": {"notes": ["the search could add or remove atoms at the chemical potentials given, as if from a reservoir, and the interface energy includes what that gained; had the two crystals been their only source, with pure elements left over, the same cells would give 1.74 J/m², or less if those elements reacted in turn"]}, "run_times": ["structure search with the learned potential PET-MAD, 3 runs (100 to 212 atoms): 784 to 1,302 s each on 16 vCPUs (AMD EPYC).", "r²SCAN relaxation in our DFT code (100 atoms): 116 s on 16 vCPUs (AMD EPYC).", "r²SCAN single point in our DFT code (100 atoms): 415 s on 16 vCPUs (AMD EPYC)."]}